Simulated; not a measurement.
{"formula": "La8CoCu2", "space_group": "C2/m", "property": "magnetic ground state among collinear orders", "method": {"name": "r²SCAN", "program": "dft", "known_error": "On metals of V to Ni other than oxides and halides in our tests, it told rightly whether a magnet has a net moment or is an antiferromagnet in 82 of 96, made strong magnets' net moments 14% too large on average, and gave moments to 13 of 22 that have no magnetic order. Its competing phases and elements may have used any of our builds. Put on one zero, their energies agreed within 0.13 meV per atom in nine of ten, but about one magnetic run in fifty ended in another state."}, "notes": ["The moments are spins alone, and a site's is that within a sphere whose radius is about 0.4 of its atom's shortest bond.", "A label such as La1 counts that element's sites, in the structure's order.", "r²SCAN puts the magnetic metals Cr, Fe and Co too low in energy beside many of their compounds, so one that has been made can seem unstable, most of all where that element is among its competing phases.", "Plain r²SCAN's moments in the antiferromagnetic metals that we tested were about right where the measured ones are large, but 1 to 2 μB too high where those are about 2 μB or less. Plain r²SCAN also gives moments, small or large, to many metals that have no magnetic order."], "caution": "Some of these results are doubtful; see the notes after them.", "values": {"magnetic_order": "antiferromagnetic", "kind_of_order_is_decided_in_this_method": true, "net_moment_μB_per_formula_unit": 0.0, "site_moments_μB": {"La1": [0.05, -0.05], "La4": [0.05, -0.05], "Co": [1.6, -1.6]}, "list_of_orders": [{"order": "the ground state's order (spins opposed in none of the Co–Co pairs at 5.20 Å, none at 6.99 Å and all at 9.68 Å)", "energy_meV_per_magnetic_atom": -1.4}, {"order": "parallel spins", "energy_meV_per_magnetic_atom": 0}, {"order": "spins opposed in all of the Co–Co pairs at 5.20 Å, none at 6.99 Å and half at 9.68 Å", "energy_meV_per_magnetic_atom": 2.5}, {"order": "spins opposed in none of the Co–Co pairs at 5.20 Å, all at 6.99 Å and none at 9.68 Å", "energy_meV_per_magnetic_atom": 9.3}]}, "structure": {"cell": {"a": 18.692, "b": 5.212, "c": 6.971, "beta": 107.68}, "sites": [["La", "4i", 0.0885, 0, 0.4594], ["La", "4i", 0.1709, 0, 0.9968], ["La", "4i", 0.3028, 0, 0.6575], ["La", "4i", 0.4727, 0, 0.1987], ["Co", "2a", 0, 0, 0], ["Cu", "4i", 0.3244, 0, 0.2622]], "relaxed_in": "r²SCAN", "starting_structure": "a guess, made by putting other elements into a known structure and scaling its cell"}, "ground_state": {"method": "r²SCAN", "program": "dft", "energy_above_hull_meV_per_atom": 45}, "notes_on_the_results": {"notes": ["By their coarse meshes of k-points, the list's energies can be several meV off.", "Spins are parallel out to 8.70 Å, and opposed in all of the Co–Co pairs at 9.70 Å and in all at 10.16 Å. The spins form alternating (100) layers, 8.9 Å apart.", "This is the lowest state found from eight collinear starts. The list's distances and energies, per Co, are from rougher runs with fewer k-points, on the structure relaxed from parallel spins. With the two compared states relaxed and with the full k-points, this state lies 4.2 meV per Co below parallel spins. The list leaves out further states, from +14.0 up."]}}